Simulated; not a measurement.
{"formula": "CH3LaO7S", "space_group": "P4_3", "property": "dielectric response", "method": {"name": "r²SCAN perturbation theory for the field, and r²SCAN+rVV10 finite displacements for the vibrations, at 0 K", "program": "dft"}, "notes": ["Harmonic stretches of bonds to H lie several per cent above the real ones.", "Any group that turns in the real crystal, and would add to the static permittivity, is held here in one orientation.", "The indices and the reflectance, at normal incidence, hold well below the gap and above the vibrations, and the polarisability is by Clausius and Mossotti's relation. A single permittivity is a mean over directions, and the single index and the reflectance follow from the mean electronic permittivity. The principal indices are listed lowest first, and the birefringence is their spread.", "Tensors have x along a and y in the plane of a and b, and a Born tensor is that of the atom at its site's listed position, with a row for each direction of the field. An element's sites are numbered in the structure's order.", "The listed frequencies are harmonic, at Γ and transverse, with each degenerate set given once. Stability away from Γ wasn't calculated.", "The static permittivity is for a cell that keeps its shape, so it leaves out any part from a piezoelectric strain.", "The remaining notes are on the crystal's structure and ground state.", "The gap in r²SCAN+rVV10 is typically 20 to 30% too narrow, by our tests."], "values": {"static_permittivity": 8.38, "electronic_permittivity": 2.8, "ionic_permittivity": 5.57, "refractive_index": 1.67, "principal_refractive_indices": [1.662, 1.68, 1.68], "birefringence": 0.018, "reflectance_below_the_gap": 0.064, "electronic_polarisability_Å3_per_formula_unit": 12.7, "static_permittivity_tensor": [[8.97, 0, 0], [0, 8.97, 0], [0, 0, 7.19]], "electronic_permittivity_tensor": [[2.82, 0, 0], [0, 2.82, 0], [0, 0, 2.76]], "born_charges_e": [{"site": "La", "mean": 4.3, "tensor": [[4.32, -0.15, 0.05], [-0.21, 4.27, -0.17], [0.28, -0.34, 4.31]]}, {"site": "H1", "mean": 0.07, "tensor": [[0.11, 0.04, -0.1], [0.02, 0.12, 0.02], [-0.08, 0.04, -0.02]]}, {"site": "H2", "mean": 0.55, "tensor": [[0.47, -0.03, -0.04], [-0.05, 0.4, -0.19], [0.08, -0.1, 0.77]]}, {"site": "H3", "mean": 0.62, "tensor": [[1.14, -0.14, -0.18], [-0.02, 0.35, -0.02], [-0.18, 0.02, 0.37]]}, {"site": "C", "mean": 1.55, "tensor": [[0.58, 0.11, 0.38], [0.1, 3.12, -0.18], [0.37, -0.02, 0.94]]}, {"site": "S", "mean": 3.92, "tensor": [[3.7, 0.02, -0.35], [0.06, 4.13, 0.14], [-0.06, 0.49, 3.94]]}, {"site": "O1", "mean": -1.57, "tensor": [[-2.77, 0.38, -0.27], [0.06, -0.82, 0.38], [0.11, 0.31, -1.13]]}, {"site": "O2", "mean": -1.76, "tensor": [[-1.86, 0.6, 0.91], [0.63, -1.52, -0.68], [0.96, -0.73, -1.9]]}, {"site": "O3", "mean": -1.7, "tensor": [[-1.35, -0.13, -0.57], [-0.2, -1.27, -0.42], [-0.65, -0.35, -2.49]]}, {"site": "O4", "mean": -1.47, "tensor": [[-0.73, -0.06, -0.26], [0.26, -2.6, 0.34], [-0.32, -0.12, -1.07]]}, {"site": "O5", "mean": -1.67, "tensor": [[-2.38, -0.44, 0.18], [-0.55, -1.18, 0.21], [0.11, 0.18, -1.44]]}, {"site": "O6", "mean": -1.13, "tensor": [[-1.24, -0.08, 0.29], [-0.01, -0.96, 0.33], [0.12, 0.29, -1.18]]}, {"site": "O7", "mean": -1.7, "tensor": [[-1.74, -0.56, 0.19], [-0.53, -2.29, 0.32], [0.11, 0.29, -1.08]]}], "infrared_active_frequencies_cm-1": [44, 58, 59, 81, 90, 95, 100, 109, 119, 125, 133, 134, 138, 150, 159, 162, 172, 173, 187, 188, 191, 201, 205, 209, 215, 227, 229, 230, 250, 252, 261, 261, 341, 347, 416, 428, 437, 449, 473, 474, 589, 592, 607, 611, 620, 624, 629, 637, 729, 741, 804, 811, 1011, 1013, 1065, 1067, 1093, 1098, 1107, 1120, 1127, 1177, 1367, 1371, 1393, 1397, 1570, 1578, 1621, 1637, 3069, 3069, 3467, 3469, 3654, 3658], "permittivity_that_each_adds": [0.0, 0.59, 0.06, 0.0, 0.1, 0.03, 0.05, 0.08, 0.01, 0.59, 0.0, 0.26, 0.38, 0.16, 0.18, 0.08, 0.02, 0.27, 0.01, 0.17, 0.19, 0.41, 0.08, 0.25, 0.12, 0.4, 0.05, 0.0, 0.0, 0.17, 0.0, 0.03, 0.0, 0.05, 0.0, 0.08, 0.0, 0.08, 0.0, 0.02, 0.01, 0.02, 0.01, 0.01, 0.0, 0.02, 0.01, 0.01, 0.0, 0.02, 0.01, 0.0, 0.0, 0.0, 0.0, 0.0, 0.1, 0.05, 0.02, 0.09, 0.05, 0.03, 0.02, 0.0, 0.0, 0.0, 0.0, 0.06, 0.01, 0.0, 0.0, 0.0, 0.0, 0.01, 0.0, 0.0], "other_optical_frequencies_cm-1": [44, 71, 84, 97, 113, 128, 138, 152, 164, 171, 181, 207, 219, 223, 230, 252, 264, 345, 436, 457, 481, 602, 602, 621, 642, 751, 813, 1007, 1063, 1085, 1130, 1168, 1365, 1396, 1587, 1641, 3068, 3469, 3653], "highest_polar_longitudinal_frequency_cm-1": 3663}, "structure": {"cell": {"a": 6.938, "c": 11.735}, "sites": [["La", "4a", 0.104, 0.3474, 0], ["H", "4a", -0.0042, 0.8268, 0.9583], ["H", "4a", 0.1768, 0.589, 0.7733], ["H", "4a", 0.3738, 0.5299, 0.8225], ["C", "4a", 0.0829, 0.8363, 0.0361], ["S", "4a", 0.2605, 0.3828, 0.3101], ["O", "4a", 0.0011, 0.8656, 0.3211], ["O", "4a", 0.1348, 0.4685, 0.3971], ["O", "4a", 0.1445, 0.3124, 0.2129], ["O", "4a", 0.1275, 0.6854, 0.0888], ["O", "4a", 0.2161, 0.6369, 0.6096], ["O", "4a", 0.24, 0.5548, 0.8443], ["O", "4a", 0.399, 0.5326, 0.2713]], "relaxed_in": "r²SCAN+rVV10", "starting_structure": "a measured one from the Crystallography Open Database"}, "ground_state": {"method": "r²SCAN+rVV10", "program": "dft", "energy_above_hull_meV_per_atom": 29, "magnetic_order": "none"}, "notes_on_the_results": {"notes": ["Of the 5.57 that the ions add to the mean permittivity, 0.59 comes from the vibration at 125 cm⁻¹ (kinetic energy 62% O and 22% La) and 0.59 from that at 58 cm⁻¹ (51% O and 39% La). The polar vibrations' mean frequency, weighted by what each adds and taken over inverse squares, is 124 cm⁻¹.", "The lowest optical vibration's kinetic energy is 48% La and 46% O, and the highest one's 94% H."], "on_the_method": {"known_error": "In our tests against measurements, in r²SCAN, electronic permittivities of main-group and closed-shell compounds were typically 4% too high (65 crystals), and static ones under 20 were 4% off (85, mostly measured at room temperature), but no tested crystal was molecular or hydrogen-bonded."}}, "run_times": {"this_property": ["r²SCAN+rVV10 finite-difference Γ-point phonons with their ground state (52 atoms, 16 k-points): 13 min on 16 vCPUs (Intel Xeon).", "r²SCAN DFPT permittivity and Born charges with their ground state (52 atoms, 16 k-points, further k-points of its own for the field's response): 30 s on 16 vCPUs (Intel Xeon).", "Together these used 3.6 vCPU-hours."]}}